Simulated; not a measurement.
{"formula": "CaInF5", "space_group": "C2/c", "property": "infrared spectrum", "method": {"name": "r²SCAN, from the harmonic vibrations at Γ and the Born charges", "program": "dft", "known_error": "In our tests of r²SCAN on 200 measured infrared and Raman lines of 41 crystals, half of the frequencies were within 1.6% and nine in ten within 7%, soft ones worst, but no intensity was compared with a measurement."}, "notes": ["By symmetry, the optical modes are 8Ag + 10Bg, seen in Raman spectra alone; and 10Au + 11Bu, seen in infrared spectra alone.", "Only a few kinds of bond are examined in naming a mode's motion, so it may also stretch others.", "The lines are at their harmonic, transverse frequencies. Stability away from Γ wasn't calculated. Intensities are areas, averaged over directions and for a mole of the formula as it's written. A relative one has the largest as 100, and is null where symmetry forbids the line. Brackets give the direction of the field that is absorbed. Only the main shares of the kinetic energy are given.", "The remaining notes are on the crystal's structure and ground state.", "The gap of a halide in r²SCAN is typically 25 to 35% too narrow, by our tests."], "structure": {"cell": {"a": 9.325, "b": 6.735, "c": 7.945, "beta": 115.2}, "sites": [["Ca", "4e", 0, 0.4613, 0.25], ["In", "4a", 0, 0, 0], ["F", "4e", 0, 0.1044, 0.25], ["F", "8f", 0.0122, 0.3052, 0.9661], ["F", "8f", 0.2397, 0.025, 0.6255]], "relaxed_in": "r²SCAN", "starting_structure": "a calculated one, made by putting other elements into a structure from the Materials Project or the Crystallography Open Database and relaxing it with the learned potential PET-OMat"}, "values": {"infrared_active_lines": 21, "strongest_line_cm-1": 530, "its_intensity_km_per_mol": 453, "total_intensity_km_per_mol": 1756, "highest_polar_longitudinal_frequency_cm-1": 627, "lines": [{"frequency_cm-1": 47, "symmetry": "Bg", "relative_intensity": null, "raman_active": true, "kinetic_energy": "F 100%"}, {"frequency_cm-1": 48, "symmetry": "Bg", "relative_intensity": null, "raman_active": true, "kinetic_energy": "F 99%"}, {"frequency_cm-1": 69, "symmetry": "Ag", "relative_intensity": null, "raman_active": true, "kinetic_energy": "F 100%"}, {"frequency_cm-1": 73, "symmetry": "Bu (⊥ b)", "relative_intensity": 1, "raman_active": false, "kinetic_energy": "F 63%, In 37%"}, {"frequency_cm-1": 97, "symmetry": "Au (∥ b)", "relative_intensity": 1, "raman_active": false, "kinetic_energy": "F 90%"}, {"frequency_cm-1": 107, "symmetry": "Bu (⊥ b)", "relative_intensity": 17, "raman_active": false, "kinetic_energy": "F 75%, Ca 24%"}, {"frequency_cm-1": 124, "symmetry": "Ag", "relative_intensity": null, "raman_active": true, "kinetic_energy": "F 99%"}, {"frequency_cm-1": 127, "symmetry": "Au (∥ b)", "relative_intensity": 23, "raman_active": false, "kinetic_energy": "F 83%"}, {"frequency_cm-1": 132, "symmetry": "Bu (⊥ b)", "relative_intensity": 7, "raman_active": false, "kinetic_energy": "F 49%, In 37%"}, {"frequency_cm-1": 135, "symmetry": "Au (∥ b)", "relative_intensity": 0, "raman_active": false, "kinetic_energy": "In 52%, F 48%"}, {"frequency_cm-1": 138, "symmetry": "Bu (⊥ b)", "relative_intensity": 2, "raman_active": false, "kinetic_energy": "F 63%, Ca 21%, In 16%"}, {"frequency_cm-1": 156, "symmetry": "Bg", "relative_intensity": null, "raman_active": true, "kinetic_energy": "F 68%, Ca 32%"}, {"frequency_cm-1": 170, "symmetry": "Bu (⊥ b)", "relative_intensity": 12, "raman_active": false, "kinetic_energy": "F 83%"}, {"frequency_cm-1": 182, "symmetry": "Ag", "relative_intensity": null, "raman_active": true, "kinetic_energy": "F 100%"}, {"frequency_cm-1": 185, "symmetry": "Ag", "relative_intensity": null, "raman_active": true, "kinetic_energy": "F 61%, Ca 39%"}, {"frequency_cm-1": 188, "symmetry": "Au (∥ b)", "relative_intensity": 2, "raman_active": false, "kinetic_energy": "F 65%, In 30%"}, {"frequency_cm-1": 193, "symmetry": "Au (∥ b)", "relative_intensity": 7, "raman_active": false, "kinetic_energy": "In 52%, F 45%"}, {"frequency_cm-1": 195, "symmetry": "Bg", "relative_intensity": null, "raman_active": true, "kinetic_energy": "F 97%"}, {"frequency_cm-1": 197, "symmetry": "Bu (⊥ b)", "relative_intensity": 25, "raman_active": false, "kinetic_energy": "F 76%, In 20%"}, {"frequency_cm-1": 206, "symmetry": "Ag", "relative_intensity": null, "raman_active": true, "kinetic_energy": "Ca 55%, F 45%"}, {"frequency_cm-1": 217, "symmetry": "Bu (⊥ b)", "relative_intensity": 41, "raman_active": false, "kinetic_energy": "F 53%, In 33%"}, {"frequency_cm-1": 222, "symmetry": "Bg", "relative_intensity": null, "raman_active": true, "kinetic_energy": "F 92%"}, {"frequency_cm-1": 229, "symmetry": "Au (∥ b)", "relative_intensity": 0, "raman_active": false, "kinetic_energy": "F 60%, In 23%, Ca 16%"}, {"frequency_cm-1": 246, "symmetry": "Bg", "relative_intensity": null, "raman_active": true, "kinetic_energy": "Ca 78%, F 22%"}, {"frequency_cm-1": 262, "symmetry": "Au (∥ b)", "relative_intensity": 22, "raman_active": false, "kinetic_energy": "F 50%, Ca 45%"}, {"frequency_cm-1": 262, "symmetry": "Bg", "relative_intensity": null, "raman_active": true, "kinetic_energy": "Ca 69%, F 31%"}, {"frequency_cm-1": 287, "symmetry": "Ag", "relative_intensity": null, "raman_active": true, "kinetic_energy": "F 95%"}, {"frequency_cm-1": 290, "symmetry": "Bu (⊥ b)", "relative_intensity": 11, "raman_active": false, "kinetic_energy": "Ca 74%, In 24%"}, {"frequency_cm-1": 329, "symmetry": "Au (∥ b)", "relative_intensity": 12, "raman_active": false, "kinetic_energy": "F 47%, In 46%"}, {"frequency_cm-1": 419, "symmetry": "Bg", "relative_intensity": null, "raman_active": true, "kinetic_energy": "F 99%", "motion": "stretches In–F"}, {"frequency_cm-1": 423, "symmetry": "Ag", "relative_intensity": null, "raman_active": true, "kinetic_energy": "F 100%", "motion": "stretches In–F"}, {"frequency_cm-1": 433, "symmetry": "Bu (⊥ b)", "relative_intensity": 24, "raman_active": false, "kinetic_energy": "F 85%", "motion": "stretches In–F"}, {"frequency_cm-1": 448, "symmetry": "Au (∥ b)", "relative_intensity": 54, "raman_active": false, "kinetic_energy": "F 87%", "motion": "stretches In–F"}, {"frequency_cm-1": 450, "symmetry": "Bg", "relative_intensity": null, "raman_active": true, "kinetic_energy": "F 95%", "motion": "stretches In–F"}, {"frequency_cm-1": 513, "symmetry": "Bu (⊥ b)", "relative_intensity": 24, "raman_active": false, "kinetic_energy": "F 91%", "motion": "stretches In–F"}, {"frequency_cm-1": 530, "symmetry": "Bu (⊥ b)", "relative_intensity": 100, "raman_active": false, "kinetic_energy": "F 84%", "motion": "stretches In–F"}, {"frequency_cm-1": 549, "symmetry": "Ag", "relative_intensity": null, "raman_active": true, "kinetic_energy": "F 100%", "motion": "stretches In–F"}, {"frequency_cm-1": 551, "symmetry": "Au (∥ b)", "relative_intensity": 3, "raman_active": false, "kinetic_energy": "F 87%", "motion": "stretches In–F"}, {"frequency_cm-1": 581, "symmetry": "Bg", "relative_intensity": null, "raman_active": true, "kinetic_energy": "F 96%", "motion": "stretches In–F"}]}, "ground_state": {"method": "r²SCAN", "program": "dft", "energy_above_hull_meV_per_atom": 32, "magnetic_order": "none"}, "notes_on_the_results": {"notes": ["The Born charges, as means over directions and each element's atoms, are 2.42 for Ca, 3.09 for In and −1.10 for F. A line's dipole needn't follow from the mean Born charges, since their principal values run from −1.81 to −0.64 for F."]}, "run_times": {"this_property": ["r²SCAN DFPT Γ-point phonons, permittivity and Born charges with their ground state (14 atoms, 48 k-points, further k-points of its own for the field's response): 26 s on 16 vCPUs (AMD EPYC)."]}}